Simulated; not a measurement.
{"formula": "ZrV4B2", "space_group": "Cmmm", "property": "plasma frequency and Fermi velocity", "method": {"name": "r²SCAN", "program": "The DFT code and BoltzTraP2 26.3.1", "known_error": "In our tests on 28 metals, its plasma frequencies missed the measured ones by 13% in the median and were mostly too high, most of all in the magnets Fe and FeSn, at 1.7 and 2.6 times the measured."}, "notes": ["BoltzTraP2 interpolated the bands from 1023 irreducible k-points. The sums over the Fermi surface are at 300 K, without spin–orbit coupling. The plasma frequency is Drude's, unscreened. All electrons are taken to have one mean free path λ, which isn't calculated. Correlations that make electrons heavier are left out.", "These are the figures of the magnetic order that is given, and can change much with that order."], "caution": "The crystal's structure or ground state is in some doubt; see the notes after the results.", "structure": {"cell": {"a": 3.443, "b": 14.488, "c": 3.409}, "sites": [["Zr", "2a", 0, 0, 0], ["V", "4i", 0, 0.3287, 0], ["V", "4j", 0, 0.1705, 0.5], ["B", "4j", 0, 0.4386, 0.5]], "relaxed_in": "r²SCAN", "starting_structure": "a calculated one from the Alexandria database"}, "values": {"plasma_frequency_eV": 3.92, "rms_fermi_velocity_1e5_m_per_s": 3.66, "resistivity_times_mean_free_path_1e-16_ohm_m2": 12.6, "lowest_plasma_frequency_eV": 3.41, "highest_plasma_frequency_eV": 4.26, "resistivity_times_mean_free_path_along_best_axis_1e-16_ohm_m2": 10.6, "resistivity_times_mean_free_path_along_worst_axis_1e-16_ohm_m2": 17.1}, "ground_state": {"method": "r²SCAN", "program": "dft", "energy_above_hull_meV_per_atom": 90, "magnetic_order": "antiferromagnetic", "kind_of_order_is_decided_in_this_method": false}, "notes_on_the_results": {"notes": ["The plasma frequency is 4.26 eV along c, 4.05 along a and 3.41 along b, with a root mean square of 3.92. On their own k-mesh, these sums have 0.53 states per eV and atom at the Fermi level.", "The resistivity times λ is 10.6 × 10⁻¹⁶ Ω m² along c, 11.8 along a and 17.1 along b, with a harmonic mean of 12.6.", "The remaining notes are on the crystal's structure and ground state.", "The magnetic order is undecided, since the lowest states are too close to rank with confidence. DFT often gives a metal weak moments that the real one lacks, so this one's may not be real."]}, "run_times": {"this_property": ["r²SCAN single point with band energies, 5 runs (7 atoms, 1,024 k-points, spin-polarised): from 19 s (bands at 412 k-points) to 52 s (bands at 1,023 k-points) on 16 vCPUs, summing to 2.8 min.", "BoltzTraP2, band interpolation and Boltzmann transport, 3 runs (7 atoms): from 6 s (12 bands, 162 irreducible k-points) to 14 s (12 bands, 1,023 irreducible k-points) on 4 vCPUs (AMD EPYC), summing to 27 s.", "Together these used 47 vCPU-minutes."]}}